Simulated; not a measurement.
{"material": "amorphous SiO₂/largely crystalline HfO₂ with an oxide layer of 75% Zr and 25% Dy", "family": "dipole layers between amorphous silica and largely crystalline hafnia", "design": {"dopant": "Dy", "codopant": "Zr", "share": 75}, "added_cations_1e14_per_cm2": {"Dy": 1.81, "Zr": 5.44}, "method": "Learned potentials made this structure. NEP89 quenched the two films, and PET-MAD relaxed them, and then, with every mass set to 25 u, melted the middle of the stack at 5000 K, held it at 3200 K for 4.5 ps, cooled it to 1400 K in 9 ps and then to 100 K, and relaxed it. r²SCAN in our DFT code at 500 eV (PAW, Γ point, dipole correction) then relaxed it for up to 12 steps, towards 0.12 eV/Å. Atoms tagged 0 stayed where the potentials put them, and those tagged 2 moved as one body. The undoped stacks' and crystalline oxides' values were calculated beforehand in our DFT code, with the same PAW files. A threshold shift is the vacuum step of a blank, which is the same stack with a layer of HfO₂, less this stack's. The learned potential is poor for open 4f shells, so it melted Y in place of Dy, and only the DFT relaxation tells the two apart. There Dy is trivalent, with its 4f electrons held in the core, so their levels are left out of the gap.", "check_against_measurements": "This method missed its check: for six elements, differences between mean shifts were 0.32 V off, where 0.25 was allowed and predicting no change gives 0.44. That supports a large change's direction, and not its size. The other quantities are unchecked. Measured with Dy alone, in other stacks: about −0.25 V from a 1 nm cap, of which an unknown share reached the interface (Van Elshocht et al., Journal of Vacuum Science and Technology B 27, 209, 2009). No measured shift was compared for Zr.", "limits": "There is no silicon channel, gate metal or fixed charge, and the layer was put at the interface by hand. The potentials have no explicit long-range electrostatics. PET-MAD's energies favour large dipoles more than r²SCAN's do, so it probably exaggerates differences between layers. The slab's free faces can set its gap. The melt's height is fixed by an assumed volume for each oxide, which the added thickness mostly repeats.", "note": "This is one small glass. Its step scatters from glass to glass by 0.6 to 1.2 V, depending on the layer, so only the mean of many is a prediction. A state's shares are as our DFT code divides it among the atoms, and another division would give other shares.", "caution": "Some of these results are doubtful; see the notes after them.", "zero_of_the_shifts": "The blank only adds HfO₂ to HfO₂, which should shift nothing, yet its vacuum step lies 0.26 ± 0.05 V from that of the stack with no layer, for an unknown cause. So the zero of these shifts is unsure by about that much, and those from the blank were mostly more negative than the measured ones. This layer's mean shift is negative from the blank and positive from the stack with no layer, so the calculation doesn't show which way it moves a threshold.", "threshold_shift_of_all_cells_V": {"mean": -0.199, "standard_error": 0.063, "cells": 128, "mean_from_the_stack_with_no_layer": 0.065}, "r2SCAN": {"vacuum_step_hafnia_less_silica_eV": -0.718, "slab_gap_eV": 3.787, "highest_filled_state_shares": {"Si": 0.0, "O": 0.94, "Hf": 0.05, "Zr": 0.0, "Dy": 0.0}, "lowest_empty_state_shares": {"Si": 0.32, "O": 0.6, "Hf": 0.04, "Zr": 0.02, "Dy": 0.03}, "threshold_shift_V": -0.887, "largest_force_left_eV_per_angstrom": 0.086, "dopants": {"Dy": {"effective_coordination_number": 5.35, "oxygen_bond_angstrom": 2.307, "share_of_its_oxygens_on_Si": 0.44, "share_of_its_oxygens_on_Hf": 0.44}, "Zr": {"effective_coordination_number": 5.26, "oxygen_bond_angstrom": 2.081, "share_of_its_oxygens_on_Si": 0.22, "share_of_its_oxygens_on_Hf": 0.67}}, "Si_O_Si_bridges": 41, "oxygens_on_one_Si": 13, "O_O_bonds": 0}, "structure_from_the_learned_potentials": {"cell_angstrom": [10.5, 10.5, 29.0], "elements": "Si Si O O Si O O Si O Si Si Si O O O O Si Si O O O O Si O O O O O Si O Si O O O O O Si O Si O Si O O O O O O O O O Si O Si Si Si Si O Si O O O O O Si Si O O O O O O Si O Hf O Hf O O O O O O O O O Hf O Hf Hf O O O O O O Hf Hf O Hf Hf O O O O O O Hf Hf O Hf Hf Hf O O Hf O Hf O O Hf O Hf O O Hf Hf O Hf O O O O O O Hf O O O O Hf O Hf O O Zr O O O Zr O O Zr O Zr O O O O Dy O O O Dy Zr Zr O O", "tags": "01100001000110100010110101011010010101101011100000010111000111101101010122212111112121121221121211112112222111212221222222221211222111221122111111111111111111111111111", "positions_angstrom": [[4.136, 7.156, 6.227], [7.144, 8.254, 12.668], [7.507, 2.45, 10.873], [8.192, 3.64, 8.546], [0.783, 10.255, 5.879], [3.46, 0.611, 8.911], [5.888, 6.121, 8.446], [2.712, 5.619, 13.315], [10.328, 5.417, 7.824], [1.398, 2.364, 6.373], [1.23, 7.497, 5.798], [5.056, 5.591, 15.32], [7.954, 8.54, 11.248], [1.045, 3.868, 5.949], [2.528, 2.816, 9.79], [9.166, 0.664, 8.744], [3.33, 0.616, 7.304], [4.938, 7.411, 8.843], [2.293, 4.115, 12.859], [4.761, 0.127, 6.765], [4.244, 5.654, 13.898], [9.931, 7.825, 15.244], [5.347, 4.935, 7.424], [2.948, 1.112, 11.704], [4.253, 4.158, 8.333], [7.634, 9.088, 14.025], [7.31, 9.97, 6.98], [1.434, 6.575, 9.727], [9.483, 8.312, 10.834], [4.71, 5.647, 6.108], [8.523, 3.471, 10.117], [0.608, 2.029, 7.754], [0.932, 1.259, 5.244], [1.034, 0.674, 9.955], [3.703, 7.352, 7.786], [3.455, 5.09, 10.588], [5.804, 9.42, 7.049], [4.994, 3.008, 10.652], [7.815, 5.08, 12.484], [8.168, 1.87, 6.599], [10.456, 1.562, 9.158], [9.794, 10.191, 6.476], [4.393, 5.62, 18.953], [4.777, 9.209, 15.381], [2.886, 3.33, 15.246], [0.265, 6.257, 5.355], [1.03, 7.616, 7.428], [5.348, 8.243, 5.98], [2.071, 10.156, 6.898], [5.714, 8.797, 8.552], [7.937, 3.423, 6.972], [9.995, 2.783, 10.127], [8.584, 0.428, 7.223], [2.559, 1.221, 10.141], [3.831, 3.757, 9.826], [2.8, 6.551, 10.616], [6.418, 3.913, 6.795], [10.377, 4.962, 6.262], [2.784, 7.264, 5.37], [4.09, 7.484, 10.226], [0.11, 8.7, 11.782], [8.462, 4.885, 10.963], [8.946, 1.865, 15.35], [0.256, 6.779, 8.593], [6.158, 2.748, 11.752], [5.541, 4.107, 15.767], [2.973, 2.084, 6.674], [9.571, 7.593, 9.382], [0.846, 8.879, 5.028], [7.406, 6.626, 12.836], [8.918, 4.305, 6.017], [0.993, 7.392, 15.312], [3.56, 0.242, 23.908], [10.179, 7.239, 22.444], [6.046, 1.99, 22.144], [8.225, 5.899, 19.935], [6.043, 5.489, 22.151], [8.016, 3.279, 17.792], [5.023, 0.158, 20.289], [7.541, 0.565, 19.064], [7.404, 7.592, 20.295], [6.478, 4.156, 12.541], [0.794, 8.988, 22.152], [9.384, 5.885, 18.166], [0.792, 5.49, 22.158], [0.619, 6.961, 18.786], [9.993, 0.522, 20.327], [2.266, 1.99, 23.536], [4.48, 2.351, 16.221], [8.808, 3.738, 23.913], [8.769, 1.995, 21.949], [0.712, 1.743, 13.844], [3.526, 8.601, 17.851], [3.522, 1.997, 21.952], [2.182, 2.82, 19.713], [10.179, 3.74, 22.441], [3.834, 1.729, 19.421], [5.672, 2.164, 17.993], [9.998, 3.937, 18.065], [8.608, 2.077, 19.911], [6.044, 8.989, 22.149], [1.376, 4.943, 18.453], [7.274, 3.921, 20.136], [3.52, 8.988, 21.956], [3.557, 3.739, 23.911], [8.766, 5.489, 21.956], [2.265, 5.488, 23.541], [3.011, 8.763, 19.873], [3.69, 0.941, 14.66], [6.571, 9.285, 19.772], [2.265, 8.988, 23.539], [10.012, 3.212, 14.543], [8.808, 0.242, 23.903], [8.806, 7.239, 23.914], [7.514, 8.988, 23.537], [2.246, 6.856, 19.985], [10.182, 0.24, 22.436], [6.367, 3.738, 23.962], [3.517, 5.489, 21.954], [7.516, 1.99, 23.533], [3.557, 7.239, 23.909], [4.932, 0.24, 22.438], [6.369, 0.241, 23.962], [1.117, 3.738, 23.968], [2.905, 4.726, 19.898], [7.514, 5.488, 23.539], [4.889, 7.962, 19.916], [2.312, 4.789, 16.57], [1.119, 0.24, 23.962], [1.116, 7.242, 23.972], [6.366, 7.24, 23.965], [0.331, 4.025, 16.165], [9.924, 1.878, 18.203], [1.296, 6.81, 16.796], [4.928, 3.739, 22.437], [8.768, 8.986, 21.954], [4.642, 3.522, 20.26], [6.182, 1.145, 15.619], [0.794, 1.991, 22.149], [4.929, 7.237, 22.438], [9.861, 3.785, 20.111], [5.109, 7.166, 17.855], [6.503, 8.685, 17.859], [3.582, 3.628, 17.686], [0.792, 0.434, 18.774], [8.611, 10.063, 16.545], [2.468, 6.75, 12.188], [6.771, 5.938, 18.307], [2.597, 2.188, 13.388], [2.467, 0.227, 19.872], [6.155, 6.71, 15.729], [5.954, 4.105, 18.644], [1.641, 6.041, 14.527], [5.566, 10.385, 13.99], [1.769, 8.776, 14.968], [8.918, 4.509, 13.534], [1.074, 0.144, 16.702], [1.001, 8.911, 18.876], [7.832, 8.071, 16.05], [5.683, 8.912, 12.557], [5.748, 1.578, 12.765], [9.968, 6.985, 20.376], [10.241, 10.268, 15.099], [7.642, 1.31, 17.0], [3.092, 9.808, 16.256], [3.886, 6.099, 16.398], [3.51, 0.942, 17.46]]}, "structure_after_r2SCAN": {"cell_angstrom": [10.5, 10.5, 29.0], "elements": "Si Si O O Si O O Si O Si Si Si O O O O Si Si O O O O Si O O O O O Si O Si O O O O O Si O Si O Si O O O O O O O O O Si O Si Si Si Si O Si O O O O O Si Si O O O O O O Si O Hf O Hf O O O O O O O O O Hf O Hf Hf O O O O O O Hf Hf O Hf Hf O O O O O O Hf Hf O Hf Hf Hf O O Hf O Hf O O Hf O Hf O O Hf Hf O Hf O O O O O O Hf O O O O Hf O Hf O O Zr O O O Zr O O Zr O Zr O O O O Dy O O O Dy Zr Zr O O", "tags": "01100001000110100010110101011010010101101011100000010111000111101101010122212111112121121221121211112112222111212221222222221211222111221122111111111111111111111111111", "positions_angstrom": [[4.136, 7.156, 6.227], [6.977, 7.931, 12.598], [7.517, 2.262, 10.783], [8.192, 3.64, 8.546], [0.783, 10.255, 5.879], [3.46, 0.611, 8.911], [5.888, 6.121, 8.446], [2.562, 5.263, 13.123], [10.328, 5.417, 7.824], [1.398, 2.364, 6.373], [1.23, 7.497, 5.798], [4.878, 5.164, 15.124], [7.815, 8.194, 11.189], [1.045, 3.868, 5.949], [2.507, 2.775, 9.8], [9.166, 0.664, 8.744], [3.33, 0.616, 7.304], [4.938, 7.411, 8.843], [2.127, 3.788, 12.604], [4.761, 0.127, 6.765], [4.093, 5.232, 13.691], [9.735, 7.352, 14.971], [5.347, 4.935, 7.424], [2.99, 0.888, 11.619], [4.253, 4.158, 8.333], [7.483, 8.782, 13.915], [7.31, 9.97, 6.98], [1.469, 6.471, 9.667], [9.378, 8.267, 10.923], [4.71, 5.647, 6.108], [8.496, 3.366, 10.101], [0.608, 2.029, 7.754], [0.932, 1.259, 5.244], [1.022, 0.625, 9.925], [3.703, 7.352, 7.786], [3.561, 5.007, 10.613], [5.804, 9.42, 7.049], [5.002, 2.808, 10.523], [7.688, 4.811, 12.471], [8.168, 1.87, 6.599], [10.461, 1.545, 9.152], [9.794, 10.191, 6.476], [4.199, 5.178, 18.698], [4.547, 8.813, 15.123], [2.74, 2.96, 15.022], [0.265, 6.257, 5.355], [1.03, 7.616, 7.428], [5.348, 8.243, 5.98], [2.071, 10.156, 6.898], [5.714, 8.797, 8.552], [7.937, 3.423, 6.972], [10.001, 2.755, 10.129], [8.584, 0.428, 7.223], [2.545, 1.17, 10.117], [3.849, 3.669, 9.809], [2.815, 6.435, 10.583], [6.418, 3.913, 6.795], [10.377, 4.962, 6.262], [2.784, 7.264, 5.37], [4.063, 7.428, 10.211], [-0.207, 8.836, 12.012], [8.358, 4.745, 10.962], [8.706, 1.362, 15.077], [0.256, 6.779, 8.593], [6.13, 2.466, 11.643], [5.363, 3.694, 15.621], [2.973, 2.084, 6.674], [9.669, 7.631, 9.465], [0.846, 8.879, 5.028], [7.246, 6.33, 12.842], [8.918, 4.305, 6.017], [0.796, 6.94, 15.084], [3.35, -0.237, 23.642], [9.97, 6.76, 22.178], [5.836, 1.511, 21.878], [8.001, 5.429, 19.678], [5.833, 5.01, 21.885], [7.807, 2.81, 17.552], [4.778, -0.321, 20.028], [7.322, 0.097, 18.832], [7.163, 7.102, 20.065], [6.384, 3.849, 12.492], [0.584, 8.509, 21.886], [9.177, 5.412, 17.907], [0.582, 5.011, 21.891], [0.405, 6.496, 18.557], [9.791, 0.056, 20.044], [2.057, 1.512, 23.27], [4.286, 1.917, 16.035], [8.598, 3.26, 23.647], [8.559, 1.516, 21.682], [0.494, 1.372, 13.591], [3.322, 8.167, 17.588], [3.312, 1.518, 21.686], [1.973, 2.409, 19.5], [9.969, 3.261, 22.175], [3.6, 1.286, 19.201], [5.442, 1.712, 17.787], [9.797, 3.47, 17.84], [8.404, 1.594, 19.664], [5.834, 8.51, 21.883], [1.163, 4.496, 18.231], [7.062, 3.472, 19.884], [3.31, 8.509, 21.689], [3.348, 3.26, 23.644], [8.556, 5.01, 21.69], [2.056, 5.009, 23.275], [2.802, 8.332, 19.607], [3.52, 0.584, 14.441], [6.361, 8.814, 19.551], [2.055, 8.509, 23.273], [9.775, 2.746, 14.373], [8.598, -0.237, 23.637], [8.597, 6.76, 23.648], [7.304, 8.509, 23.271], [2.043, 6.426, 19.737], [9.972, -0.239, 22.17], [6.157, 3.259, 23.696], [3.307, 5.01, 21.688], [7.306, 1.512, 23.267], [3.347, 6.76, 23.643], [4.722, -0.239, 22.172], [6.159, -0.238, 23.696], [0.907, 3.259, 23.702], [2.715, 4.296, 19.659], [7.304, 5.009, 23.273], [4.678, 7.518, 19.648], [2.106, 4.37, 16.366], [0.909, -0.238, 23.696], [0.907, 6.763, 23.706], [6.156, 6.761, 23.699], [0.166, 3.503, 15.958], [9.688, 1.406, 17.917], [1.079, 6.355, 16.568], [4.719, 3.26, 22.171], [8.558, 8.507, 21.688], [4.437, 3.077, 20.016], [5.988, 0.718, 15.435], [0.584, 1.512, 21.883], [4.719, 6.758, 22.172], [9.653, 3.299, 19.863], [4.914, 6.723, 17.62], [6.331, 8.228, 17.635], [3.357, 3.193, 17.473], [0.548, -0.061, 18.435], [8.491, 9.591, 16.358], [2.349, 6.533, 12.13], [6.577, 5.483, 18.046], [2.377, 1.891, 13.26], [2.208, -0.224, 19.573], [5.952, 6.304, 15.512], [5.75, 3.653, 18.391], [1.46, 5.593, 14.326], [5.351, 10.054, 13.801], [1.576, 8.308, 14.726], [8.785, 4.208, 13.493], [0.848, -0.284, 16.359], [0.763, 8.439, 18.567], [7.677, 7.612, 15.882], [5.52, 8.552, 12.413], [5.761, 1.227, 12.569], [9.738, 6.524, 20.119], [10.0, 9.764, 14.717], [7.485, 0.831, 16.781], [2.871, 9.378, 16.004], [3.681, 5.662, 16.169], [3.269, 0.513, 17.219]]}, "notes_on_the_results": {"known_limit": "Where our DFT code holds a lanthanide's 4f shell in the core, it uses pslibrary's PAW files with an added f projector. That projector was set by agreement with VASP, so a repeat in VASP isn't wholly independent. "}, "run_times": ["melt and quench of 2 cells with the learned potential PET-MAD, 64 runs (167 atoms): 2,020 to 5,222 s each on 4 vCPUs (AMD EPYC, Intel Xeon).", "r²SCAN relaxation in our DFT code, 128 runs (167 atoms): 122 to 805 s each on 16 vCPUs (AMD EPYC, Intel Xeon).", "HSE06 single point in our DFT code, 4 runs (167 atoms): 458 to 646 s each on 16 vCPUs (AMD EPYC)."]}